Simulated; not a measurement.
{"material": "TiN(001) on B-ended HfB₂(0001) (aluminium diboride structure)", "family": "metal films on borides", "design": {"metal": "TiN(001)", "substrate": "HfB2(0001):B"}, "interface": "TiN(001) on B-ended HfB₂(0001) (aluminium diboride structure)", "metal_structure": "rock salt", "model": "A clean film on a clean face, at 0 K. It is strained to a common cell with at least six of its atoms to a layer, and never to a smaller one or a multiple of that, even where the two lattices match, so it usually meets the face at many different sites. The work of adhesion is the work to part them, or twice the metal's surface energy if that is less. The contact angle follows from it by the Young–Dupré equation.", "method": "r²SCAN+rVV10 with PAW at 450 eV, in the DFT code. The learned potential PET-MAD searched for the face's reconstruction and the film's placing, and DFT relaxed the lowest that it found, with the ceramic's lower half held and the film's outer layers rigid. There is no dipole correction. Each material's crystal and surface energy, and an insulator's band edges, were calculated once beforehand, and aren't among this design's timed runs.", "check_against_measurements": {"summary": "The work of adhesion was compared with published wetting, mostly read at second hand (Samsonov 1973, Passerone 2006 and 2007, and others). Nearly all is of liquid drops, whose works were divided by 0.78, the median ratio of the liquids' measured tensions to the calculated surface energies. On 18 pairs, changes were 1.21 J/m² off, against 1.36 for predicting none. All 18 were calculated to wet fully, though 13 were measured at over 90°, perhaps on oxidised faces. Each value is then twice the metal's surface energy, whatever the substrate. With one disputed pair, Cu on TiB₂, the method is no better than predicting no change. The height is unchecked. Those pairs are all on TiB₂, ZrB₂ and HfB₂, so the other borides are unchecked, as are films of Sb, Bi and compounds.", "properties": {"work of adhesion": {"bar": "missed, with an error in a change of 1.21 J/m² where at most 0.45 was allowed, and 55% of signs right where 80% were needed", "least_change_taken_as_resolved": "1.3 J/m²"}}}, "warnings": ["The film is perfectly ordered, and none of its elements is let gather at a face. Its contact angle is only formal."], "work_of_adhesion_J_per_m2": 2.82, "work_to_part_J_per_m2": 2.82, "work_to_part_before_sides_relax_J_per_m2": 4.64, "work_to_part_by_PET_MAD_J_per_m2": 1.48, "given_back_as_sides_relax_J_per_m2": {"film": 1.72, "ceramic": 0.1}, "contact_angle_degrees": 54, "metal_surface_energy_J_per_m2": 1.78, "ceramic_surface_energy_mean_of_both_faces_J_per_m2": 4.41, "first_layer_above_highest_ceramic_atom_angstrom": 2.33, "first_layer_to_nearest_ceramic_atom": {"N–Hf": {"least_angstrom": 4.25, "mean_angstrom": 4.36, "film_atoms": 11, "film_atoms_near_the_least": 11, "near_means_within_angstrom": 0.35}, "N–B": {"least_angstrom": 2.56, "mean_angstrom": 2.7, "film_atoms": 11, "film_atoms_near_the_least": 11, "near_means_within_angstrom": 0.35}, "Ti–Hf": {"least_angstrom": 3.55, "mean_angstrom": 4.05, "film_atoms": 11, "film_atoms_near_the_least": 2, "near_means_within_angstrom": 0.35}, "Ti–B": {"least_angstrom": 2.33, "mean_angstrom": 2.39, "film_atoms": 11, "film_atoms_near_the_least": 11, "near_means_within_angstrom": 0.35}}, "in_the_top_angstrom_of_a_cell_of_the_bare_face": "2 B", "area_angstrom2": 102.0, "film_principal_strains": [0.0484, -0.0095], "angle_as_laid_between_film_shortest_in_plane_bond_and_face_shortest_repeat_degrees": 3.2, "k_mesh": [3, 3, 1], "structure_relaxed_by_PET_MAD": {"cell_angstrom": [[-9.397, 0.0, 0.0], [3.132, -10.851, 0.0], [0.0, 0.0, 28.382]], "elements": ["Hf", "Hf", "Hf", "Hf", "Hf", "Hf", "Hf", "Hf", "Hf", "Hf", "Hf", "Hf", "B", "B", "B", "B", "B", "B", "B", "B", "B", "B", "B", "B", "B", "B", "B", "B", "B", "B", "B", "B", "B", "B", "B", "B", "Hf", "Hf", "Hf", "Hf", "Hf", "Hf", "Hf", "Hf", "Hf", "Hf", "Hf", "Hf", "B", "B", "B", "B", "B", "B", "B", "B", "B", "B", "B", "B", "B", "B", "B", "B", "B", "B", "B", "B", "B", "B", "B", "B", "Hf", "Hf", "Hf", "Hf", "Hf", "Hf", "Hf", "Hf", "Hf", "Hf", "Hf", "Hf", "B", "B", "B", "B", "B", "B", "B", "B", "B", "B", "B", "B", "B", "B", "B", "B", "B", "B", "B", "B", "B", "B", "B", "B", "Ti", "Ti", "Ti", "Ti", "Ti", "Ti", "Ti", "Ti", "Ti", "Ti", "Ti", "N", "N", "N", "N", "N", "N", "N", "N", "N", "N", "N", "Ti", "Ti", "Ti", "Ti", "Ti", "Ti", "Ti", "Ti", "Ti", "Ti", "Ti", "N", "N", "N", "N", "N", "N", "N", "N", "N", "N", "N", "Ti", "Ti", "Ti", "Ti", "Ti", "Ti", "Ti", "Ti", "Ti", "Ti", "Ti", "N", "N", "N", "N", "N", "N", "N", "N", "N", "N", "N", "Ti", "Ti", "Ti", "Ti", "Ti", "Ti", "Ti", "Ti", "Ti", "Ti", "Ti", "N", "N", "N", "N", "N", "N", "N", "N", "N", "N", "N"], "positions_angstrom": [[-4.698, -8.138, 5.5], [-6.264, -5.425, 5.5], [-7.831, -2.713, 5.5], [-1.566, -8.138, 5.5], [-3.132, -5.425, 5.5], [-4.698, -2.713, 5.5], [-6.264, 0.0, 5.5], [1.566, -8.138, 5.5], [0.0, -5.425, 5.5], [-1.566, -2.713, 5.5], [-3.132, 0.0, 5.5], [-9.397, 0.0, 5.5], [-4.698, -6.33, 7.176], [-6.264, -3.617, 7.176], [-7.83, -0.904, 7.176], [-1.566, -6.33, 7.176], [-3.132, -3.617, 7.176], [-4.698, -0.904, 7.176], [-3.132, -9.042, 7.176], [1.567, -6.33, 7.176], [0.001, -3.617, 7.176], [-1.566, -0.904, 7.176], [0.001, -9.042, 7.176], [-6.264, -9.042, 7.176], [-3.133, -7.233, 7.176], [-4.699, -4.521, 7.176], [-6.265, -1.808, 7.176], [-0.0, -7.233, 7.176], [-1.567, -4.521, 7.176], [-3.133, -1.808, 7.176], [-1.567, -9.946, 7.176], [-6.265, -7.233, 7.176], [-7.831, -4.521, 7.176], [-0.0, -1.808, 7.176], [1.566, -9.946, 7.176], [-4.699, -9.946, 7.176], [-4.698, -8.138, 8.914], [-6.265, -5.425, 8.914], [-7.831, -2.713, 8.914], [-1.566, -8.138, 8.914], [-3.132, -5.425, 8.914], [-4.698, -2.713, 8.914], [-6.265, 0.0, 8.914], [1.566, -8.138, 8.914], [0.0, -5.425, 8.914], [-1.566, -2.713, 8.914], [-3.132, 0.0, 8.914], [0.0, 0.0, 8.914], [-4.689, -6.326, 10.662], [-6.255, -3.618, 10.654], [-7.832, -0.908, 10.649], [-1.567, -6.334, 10.664], [-3.127, -3.618, 10.664], [-4.698, -0.907, 10.659], [-3.133, -9.043, 10.659], [1.566, -6.332, 10.649], [0.002, -3.62, 10.654], [-1.568, -0.903, 10.655], [-0.008, -9.047, 10.658], [-6.262, -9.04, 10.65], [-3.129, -7.232, 10.664], [-4.687, -4.518, 10.657], [-6.26, -1.811, 10.656], [-0.006, -7.24, 10.662], [-1.562, -4.522, 10.659], [-3.13, -1.807, 10.658], [-1.569, -9.948, 10.664], [-6.262, -7.233, 10.649], [-7.83, -4.525, 10.651], [0.004, -1.807, 10.649], [1.56, -9.947, 10.654], [-4.697, -9.945, 10.653], [-4.691, -8.123, 12.403], [-6.254, -5.418, 12.385], [-7.822, -2.728, 12.382], [-1.592, -8.151, 12.438], [-3.101, -5.41, 12.438], [-4.678, -2.705, 12.427], [-6.29, -0.016, 12.392], [1.561, -8.145, 12.386], [-0.002, -5.439, 12.402], [-1.536, -2.695, 12.392], [-3.148, -0.005, 12.426], [-0.003, 0.017, 12.382], [-4.696, -6.298, 14.138], [-6.268, -3.619, 14.13], [-7.855, -0.917, 14.079], [-1.546, -6.343, 14.151], [-3.089, -3.588, 14.102], [-4.743, -0.898, 14.125], [-3.162, -9.091, 14.13], [1.586, -6.348, 14.062], [0.017, -3.604, 14.106], [-1.539, -0.89, 14.116], [-0.002, -9.056, 14.123], [-6.244, -9.027, 14.116], [-3.142, -7.22, 14.147], [-4.688, -4.508, 14.119], [-6.286, -1.821, 14.121], [0.005, -7.264, 14.137], [-1.526, -4.473, 14.128], [-3.079, -1.814, 14.125], [-1.6, -9.976, 14.102], [-6.278, -7.213, 14.064], [-7.845, -4.536, 14.116], [0.031, -1.793, 14.08], [1.576, -9.943, 14.129], [-4.707, -9.956, 14.105], [-7.214, -18.118, 16.497], [-11.231, -10.232, 16.473], [-8.31, -11.2, 16.427], [-9.12, -14.192, 16.474], [-10.008, -17.161, 16.498], [-10.976, -20.088, 16.403], [-12.036, -13.236, 16.433], [-12.73, -16.235, 15.871], [-4.489, -19.033, 15.872], [-14.871, -12.212, 16.411], [-6.247, -15.192, 16.394], [-6.203, -20.085, 16.629], [-10.175, -12.216, 16.644], [-7.344, -13.207, 16.665], [-8.182, -16.148, 16.661], [-9.039, -19.13, 16.661], [-13.01, -11.215, 16.666], [-11.02, -15.19, 16.63], [-11.908, -18.178, 16.607], [-6.46, -10.307, 16.649], [-13.89, -14.125, 16.649], [-5.311, -17.1, 16.607], [-5.281, -17.147, 18.617], [-6.155, -20.074, 18.632], [-6.49, -10.205, 18.652], [-7.308, -13.195, 18.662], [-8.165, -16.154, 18.67], [-9.049, -19.126, 18.669], [-10.173, -12.213, 18.652], [-11.059, -15.207, 18.634], [-11.934, -18.132, 18.617], [-13.038, -11.236, 18.661], [-13.859, -14.223, 18.651], [-7.173, -18.125, 18.615], [-11.167, -10.24, 18.626], [-8.324, -11.218, 18.619], [-9.178, -14.191, 18.627], [-10.041, -17.157, 18.616], [-10.9, -20.104, 18.616], [-12.022, -13.213, 18.617], [-12.874, -16.167, 18.675], [-4.34, -19.115, 18.675], [-14.871, -12.215, 18.628], [-6.314, -15.177, 18.615], [-7.182, -18.135, 20.769], [-11.168, -10.244, 20.769], [-8.321, -11.23, 20.769], [-9.175, -14.189, 20.769], [-10.03, -17.149, 20.769], [-10.884, -20.108, 20.769], [-12.023, -13.203, 20.769], [-12.877, -16.162, 20.769], [-4.334, -19.122, 20.769], [-14.87, -12.216, 20.769], [-6.328, -15.176, 20.769], [-6.185, -20.108, 20.77], [-10.172, -12.216, 20.77], [-7.324, -13.203, 20.77], [-8.178, -16.162, 20.77], [-9.033, -19.121, 20.77], [-13.019, -11.23, 20.77], [-11.026, -15.176, 20.77], [-11.88, -18.135, 20.77], [-6.47, -10.244, 20.77], [-13.874, -14.189, 20.77], [-5.331, -17.149, 20.77], [-5.331, -17.149, 22.882], [-6.185, -20.108, 22.882], [-6.47, -10.244, 22.882], [-7.324, -13.203, 22.882], [-8.179, -16.162, 22.882], [-9.033, -19.122, 22.882], [-10.172, -12.216, 22.882], [-11.026, -15.176, 22.882], [-11.88, -18.135, 22.882], [-13.019, -11.23, 22.882], [-13.874, -14.189, 22.882], [-7.182, -18.135, 22.882], [-11.168, -10.244, 22.882], [-8.321, -11.23, 22.882], [-9.175, -14.189, 22.882], [-10.03, -17.149, 22.882], [-10.884, -20.108, 22.882], [-12.023, -13.203, 22.882], [-12.877, -16.162, 22.882], [-4.334, -19.122, 22.882], [-14.87, -12.216, 22.882], [-6.328, -15.176, 22.882]]}, "structure_relaxed_by_DFT": {"cell_angstrom": [[-9.397, 0.0, 0.0], [3.132, -10.851, 0.0], [0.0, 0.0, 28.382]], "elements": ["Hf", "Hf", "Hf", "Hf", "Hf", "Hf", "Hf", "Hf", "Hf", "Hf", "Hf", "Hf", "B", "B", "B", "B", "B", "B", "B", "B", "B", "B", "B", "B", "B", "B", "B", "B", "B", "B", "B", "B", "B", "B", "B", "B", "Hf", "Hf", "Hf", "Hf", "Hf", "Hf", "Hf", "Hf", "Hf", "Hf", "Hf", "Hf", "B", "B", "B", "B", "B", "B", "B", "B", "B", "B", "B", "B", "B", "B", "B", "B", "B", "B", "B", "B", "B", "B", "B", "B", "Hf", "Hf", "Hf", "Hf", "Hf", "Hf", "Hf", "Hf", "Hf", "Hf", "Hf", "Hf", "B", "B", "B", "B", "B", "B", "B", "B", "B", "B", "B", "B", "B", "B", "B", "B", "B", "B", "B", "B", "B", "B", "B", "B", "Ti", "Ti", "Ti", "Ti", "Ti", "Ti", "Ti", "Ti", "Ti", "Ti", "Ti", "N", "N", "N", "N", "N", "N", "N", "N", "N", "N", "N", "Ti", "Ti", "Ti", "Ti", "Ti", "Ti", "Ti", "Ti", "Ti", "Ti", "Ti", "N", "N", "N", "N", "N", "N", "N", "N", "N", "N", "N", "Ti", "Ti", "Ti", "Ti", "Ti", "Ti", "Ti", "Ti", "Ti", "Ti", "Ti", "N", "N", "N", "N", "N", "N", "N", "N", "N", "N", "N", "Ti", "Ti", "Ti", "Ti", "Ti", "Ti", "Ti", "Ti", "Ti", "Ti", "Ti", "N", "N", "N", "N", "N", "N", "N", "N", "N", "N", "N"], "positions_angstrom": [[-4.698, -8.138, 5.5], [-6.264, -5.425, 5.5], [-7.831, -2.713, 5.5], [-1.566, -8.138, 5.5], [-3.132, -5.425, 5.5], [-4.698, -2.713, 5.5], [-6.264, 0.0, 5.5], [1.566, -8.138, 5.5], [0.0, -5.425, 5.5], [-1.566, -2.713, 5.5], [-3.132, 0.0, 5.5], [-9.397, 0.0, 5.5], [-4.698, -6.33, 7.176], [-6.264, -3.617, 7.176], [-7.83, -0.904, 7.176], [-1.566, -6.33, 7.176], [-3.132, -3.617, 7.176], [-4.698, -0.904, 7.176], [-3.132, -9.042, 7.176], [1.567, -6.33, 7.176], [0.001, -3.617, 7.176], [-1.566, -0.904, 7.176], [0.001, -9.042, 7.176], [-6.264, -9.042, 7.176], [-3.133, -7.233, 7.176], [-4.699, -4.521, 7.176], [-6.265, -1.808, 7.176], [-0.0, -7.233, 7.176], [-1.567, -4.521, 7.176], [-3.133, -1.808, 7.176], [-1.567, -9.946, 7.176], [-6.265, -7.233, 7.176], [-7.831, -4.521, 7.176], [-0.0, -1.808, 7.176], [1.566, -9.946, 7.176], [-4.699, -9.946, 7.176], [-4.698, -8.138, 8.914], [-6.265, -5.425, 8.914], [-7.831, -2.713, 8.914], [-1.566, -8.138, 8.914], [-3.132, -5.425, 8.914], [-4.698, -2.713, 8.914], [-6.265, 0.0, 8.914], [1.566, -8.138, 8.914], [0.0, -5.425, 8.914], [-1.566, -2.713, 8.914], [-3.132, 0.0, 8.914], [0.0, 0.0, 8.914], [-4.691, -6.327, 10.656], [-6.261, -3.616, 10.649], [-7.831, -0.906, 10.648], [-1.57, -6.332, 10.652], [-3.128, -3.614, 10.653], [-4.701, -0.906, 10.656], [-3.135, -9.043, 10.657], [1.566, -6.33, 10.646], [0.001, -3.618, 10.648], [-1.567, -0.902, 10.647], [-0.007, -9.046, 10.655], [-6.263, -9.042, 10.645], [-3.129, -7.232, 10.652], [-4.691, -4.517, 10.655], [-6.264, -1.811, 10.647], [-0.008, -7.236, 10.656], [-1.564, -4.521, 10.657], [-3.13, -1.807, 10.656], [-1.571, -9.95, 10.653], [-6.264, -7.234, 10.646], [-7.833, -4.521, 10.645], [0.001, -1.807, 10.648], [1.562, -9.948, 10.649], [-4.7, -9.946, 10.648], [-4.708, -8.12, 12.382], [-6.259, -5.424, 12.361], [-7.824, -2.731, 12.372], [-1.584, -8.145, 12.415], [-3.114, -5.419, 12.415], [-4.687, -2.714, 12.4], [-6.284, -0.011, 12.388], [1.56, -8.139, 12.362], [0.009, -5.443, 12.383], [-1.546, -2.702, 12.388], [-3.144, 0.002, 12.4], [-0.006, 0.018, 12.372], [-4.702, -6.299, 14.099], [-6.267, -3.626, 14.104], [-7.856, -0.919, 14.06], [-1.549, -6.343, 14.103], [-3.106, -3.596, 14.076], [-4.734, -0.903, 14.104], [-3.164, -9.076, 14.105], [1.586, -6.349, 14.03], [0.004, -3.614, 14.053], [-1.55, -0.896, 14.057], [-0.0, -9.046, 14.067], [-6.249, -9.024, 14.088], [-3.15, -7.222, 14.102], [-4.698, -4.518, 14.066], [-6.281, -1.818, 14.057], [0.003, -7.265, 14.098], [-1.534, -4.488, 14.105], [-3.096, -1.81, 14.104], [-1.592, -9.968, 14.076], [-6.284, -7.215, 14.031], [-7.846, -4.54, 14.089], [0.026, -1.794, 14.06], [1.57, -9.938, 14.105], [-4.702, -9.95, 14.053], [-7.188, -18.112, 16.416], [-11.222, -10.188, 16.424], [-8.317, -11.238, 16.274], [-9.128, -14.236, 16.425], [-10.029, -17.166, 16.412], [-10.941, -20.118, 16.296], [-12.03, -13.188, 16.27], [-12.785, -16.18, 15.897], [-4.433, -19.093, 15.899], [-14.873, -12.212, 16.407], [-6.276, -15.16, 16.29], [-6.182, -20.089, 16.619], [-10.174, -12.214, 16.622], [-7.35, -13.221, 16.601], [-8.216, -16.138, 16.621], [-9.0, -19.138, 16.621], [-12.999, -11.203, 16.6], [-11.035, -15.188, 16.619], [-11.883, -18.19, 16.569], [-6.466, -10.313, 16.582], [-13.883, -14.113, 16.581], [-5.332, -17.087, 16.57], [-5.293, -17.148, 18.54], [-6.163, -20.091, 18.568], [-6.494, -10.208, 18.558], [-7.319, -13.192, 18.577], [-8.159, -16.152, 18.594], [-9.059, -19.124, 18.594], [-10.174, -12.213, 18.57], [-11.054, -15.186, 18.567], [-11.924, -18.128, 18.54], [-13.029, -11.235, 18.577], [-13.855, -14.218, 18.556], [-7.176, -18.119, 18.552], [-11.168, -10.233, 18.571], [-8.32, -11.231, 18.558], [-9.181, -14.194, 18.571], [-10.041, -17.158, 18.551], [-10.898, -20.11, 18.551], [-12.029, -13.195, 18.558], [-12.879, -16.158, 18.588], [-4.338, -19.118, 18.588], [-14.873, -12.213, 18.555], [-6.319, -15.166, 18.551], [-7.184, -18.132, 20.698], [-11.171, -10.24, 20.698], [-8.324, -11.227, 20.698], [-9.178, -14.186, 20.698], [-10.032, -17.145, 20.698], [-10.886, -20.105, 20.698], [-12.025, -13.2, 20.698], [-12.88, -16.159, 20.698], [-4.337, -19.118, 20.698], [-14.873, -12.213, 20.698], [-6.33, -15.172, 20.698], [-6.188, -20.105, 20.698], [-10.174, -12.213, 20.698], [-7.327, -13.2, 20.698], [-8.181, -16.159, 20.698], [-9.035, -19.118, 20.698], [-13.022, -11.227, 20.698], [-11.029, -15.172, 20.698], [-11.883, -18.132, 20.698], [-6.473, -10.24, 20.698], [-13.876, -14.186, 20.698], [-5.334, -17.145, 20.698], [-5.334, -17.145, 22.811], [-6.188, -20.105, 22.811], [-6.473, -10.24, 22.811], [-7.327, -13.2, 22.811], [-8.181, -16.159, 22.811], [-9.035, -19.118, 22.811], [-10.174, -12.213, 22.811], [-11.029, -15.172, 22.811], [-11.883, -18.132, 22.811], [-13.022, -11.227, 22.811], [-13.876, -14.186, 22.811], [-7.184, -18.132, 22.811], [-11.171, -10.24, 22.811], [-8.324, -11.227, 22.811], [-9.178, -14.186, 22.811], [-10.032, -17.145, 22.811], [-10.886, -20.105, 22.811], [-12.025, -13.2, 22.811], [-12.88, -16.159, 22.811], [-4.337, -19.118, 22.811], [-14.873, -12.213, 22.811], [-6.33, -15.172, 22.811]]}, "run_times": ["search of a film's placings with PET-MAD (196 atoms): 168 s on 16 vCPUs (AMD EPYC).", "r²SCAN+rVV10 relaxation of a slab, 5 runs (88 to 196 atoms): 128 to 959 s each on 16 vCPUs (AMD EPYC, Intel Xeon)."]}